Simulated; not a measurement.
{"formula": "LiCa2IO6", "space_group": "P2_1/c", "property": "band gap under pressure", "method": {"name": "r²SCAN, from cells of slightly less and more volume with the shape and atoms relaxed, at 0 K", "program": "dft", "known_error": "In our tests of r²SCAN on nine mostly stiff crystals without moments, the gap's dE/d ln V was on average 1.0 eV from the measured one and its dE/dP 7 meV per GPa, though a soft crystal's error per GPa can be many times that."}, "notes": ["The slopes leave out spin–orbit coupling, which can change them.", "The remaining notes are on the crystal's structure and ground state.", "The gap in r²SCAN is typically 20 to 30% too narrow, by our tests."], "values": {"gap_slope_with_pressure_meV_per_GPa": 55.9, "gap_slope_with_log_volume_eV": -5.12, "least_direct_gap_slope_with_log_volume_eV": -5.18, "hydrostatic_bulk_modulus_GPa": 91.5}, "structure": {"cell": {"a": 5.436, "b": 5.614, "c": 9.365, "beta": 124.93}, "sites": [["Li", "2a", 0, 0, 0], ["Ca", "4e", 0.2346, 0.0556, 0.7477], ["I", "2d", 0.5, 0, 0.5], ["O", "4e", 0.1767, 0.1861, 0.4574], ["O", "4e", 0.268, 0.7234, 0.4489], ["O", "4e", 0.3559, 0.0318, 0.2648]], "relaxed_in": "r²SCAN", "starting_structure": "a guess, made by putting other elements into another crystal's structure, and relaxing or resizing it with learned potentials"}, "ground_state": {"method": "r²SCAN", "program": "dft", "energy_above_hull_meV_per_atom": 0, "band_gap_eV": 3.85, "band_gap_with_spin_orbit_eV": 3.86, "magnetic_order": "none"}, "notes_on_the_results": {"notes": ["With 2% less and more volume (steps of 0.02 in ln V), and the shape and atoms relaxed, the pressure changes by +1.92 and −1.74 GPa, which is a bulk modulus of 91.5 GPa. Each 1% of volume changes a by 0.30%, b by 0.40% and c by 0.30%, and the angles too.", "The r²SCAN gap changes by +103 meV when squeezed and by −102 meV when stretched, so dE/d ln V is −5.12 eV and dE/dP is 55.9 meV per GPa.", "The least direct gap changes by +104 meV when squeezed and by −103 meV when stretched, so its dE/d ln V is −5.18 eV and its dE/dP is 56.6 meV per GPa."]}, "run_times": {"this_property": ["r²SCAN relaxation in a fixed cell, 9 runs (20 atoms, 168 k-points): from 14 s (2 steps) to 40 s (5 steps) on 16 vCPUs (Intel Xeon), summing to 3.8 min.", "r²SCAN single point with band energies, 3 runs (20 atoms, 36 k-points): from 10 s (bands at 47 k-points) to 30 s (bands at 69 k-points) on 16 vCPUs (Intel Xeon), summing to 51 s.", "Together these used 74 vCPU-minutes."]}}